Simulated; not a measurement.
{"formula": "NbCoIr", "space_group": "P6_3/mmc", "property": "optical response and colour of a metal", "method": {"name": "r²SCAN", "program": "dft", "known_error": "In our tests on 21 metals, its reflectance near 633 nm missed the measured one by 4 percentage points in the median, but by 19 to 28 in copper, TiN and AuAl₂, and in an earlier test by 38 in VN."}, "notes": ["The spectrum is that of independent particles, without local fields or spin–orbit coupling. The free electrons' damping isn't calculated, but taken as 0.1 eV. The transitions between bands are smeared by 0.1 eV, and their lifetimes, which would smooth peaks and dips, are left out.", "A reflectance is a flat surface's at normal incidence, and the colour is that of its mirror reflection in daylight. They and ε are means over polarisations. The film is free-standing and has that mean ε, and the sunlight is AM1.5G. The sphere is far smaller than the wavelength, and a value for a range is a mean over photon energy.", "These are the figures of the magnetic order that is given, and can change much with that order. The plasma energy and colour can be far off if the moments are false.", "The lowest plasmon is taken as the first energy at which ε₁ rises through zero with an ε₂ under 2, or under 5 if that zero is sharp. The strongest peak of energy loss can lie far higher. Over 8 eV ε₁ often grazes zero, so the plasmon can be many eV wide, and another zero could have counted. Its energy hasn't been tested against measurement.", "The remaining notes are on the crystal's structure and ground state.", "r²SCAN puts the magnetic metals Cr, Fe and Co too low in energy beside many of their compounds, so one that has been made can seem unstable, most of all where that element is among its competing phases.", "r²SCAN can give a metal moments that are too large, or that the real one lacks, and can choose the wrong order."], "structure": {"cell": {"a": 4.245, "c": 5.36}, "sites": [["Nb", "2c", "1/3", "2/3", 0.25], ["Co", "2d", "1/3", "2/3", 0.75], ["Ir", "2a", 0, 0, 0]], "relaxed_in": "r²SCAN", "starting_structure": "a calculated one from the Open Quantum Materials Database"}, "values": {"unscreened_plasma_energy_of_free_electrons_eV": 3.27, "least_unscreened_plasma_energy_over_polarisations_eV": 2.81, "polarisation_of_plasmon_and_onset": "along c", "lowest_plasmon_eV": 14.24, "interband_onset_eV": null, "reflectance_percent": {"450 nm": 56, "550 nm": 56, "633 nm": 58, "650 nm": 58}, "permittivity_at_633_nm": {"ε1": 15, "ε2": 35}, "interband_ε2": {"0.5 eV": 37, "0.75 eV": 33, "1 eV": 28, "1.25 eV": 36, "1.5 eV": 31, "2 eV": 34, "3 eV": 37, "5 eV": 12}, "colour_CIELAB": {"L*": 80, "a*": 2, "b*": 0, "C*": 2}, "sunlight_absorbed_by_an_opaque_piece_percent": 42, "daylight_through_a_10_nm_film_percent": 13, "width_of_hyperbolic_range_eV": 0.0, "absorption_of_a_small_sphere_in_water_um2_per_um3": {"400 to 700 nm": 6.7, "700 to 1350 nm": 2.8}, "mean_interband_ε2_from_800_to_2500_nm": 33}, "ground_state": {"method": "r²SCAN", "program": "dft", "energy_above_hull_meV_per_atom": 21, "magnetic_order": "antiferromagnetic"}, "notes_on_the_results": {"notes": ["The free electrons' plasma energy is 3.27 eV (2.8 across c and 4.0 along c). The plasmon is given for light polarised along c, where the crystal conducts best. That polarisation's ε₁ first rises through zero at 0.81 eV, but with an ε₂ of 36 that is too damped to count as a plasmon. The lowest zero that is sharp, or has little loss, is the plasmon at 14.24 eV.", "Up to 8 eV, the mean ε₂ of the transitions between bands has a local peak of 37 at 3.0 eV. For light polarised along c, the ε₂ of the transitions between bands is already over 1 at 0.3 eV, the lowest energy that is looked at, so no onset is given. A clear window, in which it stays under 1 just above the plasmon, is looked for only where the plasmon lies under 5 eV.", "At 633 nm, depending on the polarisation, it reflects 59% across c and 57% along c, a contrast of 2 points.", "The absorption of a small sphere of it in water has no strong, clear peak between 0.5 and 5 eV, but rises to 41 μm² per μm³ by 5 eV. The sphere's plasmon needs ε₁ near −3.5 and a small ε₂.", "From 0.39 eV to 0.80 eV, ε₁ is negative for one polarisation and positive for another, and that is the widest of several such stretches. But to count as hyperbolic it has to be larger in size than ε₂ in both, and no such range is 0.05 eV wide. Within that stretch it comes nearest at 0.52 eV, where ε is 19 + 38i across c and −27 + 55i along c."]}, "run_times": {"this_property": ["r²SCAN single point with independent-particle optics (6 atoms, 1,296 k-points, 105 bands, k·p interpolation between the k-points, spin-polarised): 3.1 min on 4 vCPUs (AMD EPYC)."]}}